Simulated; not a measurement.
{"formula": "Sr3Ag9In2", "space_group": "Immm", "property": "electric field gradients and quadrupole couplings", "method": {"name": "r²SCAN", "program": "dft", "known_error": "In our tests on 74 crystals, 83 quadrupole couplings of various elements lay typically 10% from the measured ones, and within 25% four times in five, though small ones can be far off."}, "notes": ["The gradients are for atoms at rest. Vzz is the tensor's principal value of largest size. A coupling is the size of eQVzz/h, for the isotope's tabulated quadrupole moment Q (Stone, IAEA, INDC(NDS)-0833, 2021). A site's number counts its element's sites in the structure's order.", "Spin–orbit coupling is left out, which can move the gradients at and beside In. In our tests it moved some heavy elements' by next to nothing, and Bi's in Bi₂Se₃ by over half."], "caution": "Some of these results are doubtful; see the notes after them.", "values": {"sites": {"Sr1": {"Vzz_1e21_V_per_m2": 0.72, "asymmetry": 0.12, "isotope": "87Sr", "quadrupole_coupling_size_MHz": 5.32, "highest_NQR_line_MHz": 0.886}, "Sr2": {"Vzz_1e21_V_per_m2": 2.45, "asymmetry": 0.93, "isotope": "87Sr", "quadrupole_coupling_size_MHz": 18.1, "highest_NQR_line_MHz": 2.78}, "Ag1": {"Vzz_1e21_V_per_m2": 2.31, "asymmetry": 0.56}, "Ag2": {"Vzz_1e21_V_per_m2": 6.89, "asymmetry": 0.29}, "Ag3": {"Vzz_1e21_V_per_m2": -5.13, "asymmetry": 0.1}, "In": {"Vzz_1e21_V_per_m2": -6.21, "asymmetry": 0.94, "Vzz_axis": "along c", "isotope": "115In", "quadrupole_coupling_size_MHz": 116, "highest_NQR_line_MHz": 17.9}}}, "structure": {"cell": {"a": 4.733, "b": 9.799, "c": 14.147}, "sites": [["Sr", "2a", 0, 0, 0], ["Sr", "4i", 0, 0, 0.2949], ["Ag", "2d", 0.5, 0, 0.5], ["Ag", "8l", 0, 0.2854, 0.1329], ["Ag", "8l", 0, 0.3571, 0.3322], ["In", "4h", 0, 0.196, 0.5]], "relaxed_in": "r²SCAN", "starting_structure": "a calculated one from the Alexandria database"}, "ground_state": {"method": "r²SCAN", "program": "dft", "energy_above_hull_meV_per_atom": 46, "magnetic_order": "none"}, "notes_on_the_results": {"notes": ["By Löwdin's projections, In's p orbital along the axis of Vzz holds 0.91 electrons, and the two across it 0.81 each on average. These counts move charge from anions to cations, so they compare only between sites with like neighbours, and to about 0.03 electron. In our tests an imbalance of under 0.2 electron followed the gradient poorly.", "At Sr1, Sr2, Ag1, Ag2 and Ag3, a coarser mesh of k-points may change the gradient by up to a quarter, or by 0.04 × 10²¹ V/m² where it is small.", "Where the asymmetry is near 1, Vzz's sign and axis say little."]}, "run_times": {"this_property": ["r²SCAN single point with electric field gradients, 2 runs (14 atoms): 30 s (288 k-points) and 43 s (675 k-points) on 16 vCPUs (Intel Xeon).", "r²SCAN single point (14 atoms, 288 k-points): 15 s on 16 vCPUs (AMD EPYC).", "Together these used 23 vCPU-minutes."]}}